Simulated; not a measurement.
{"formula": "Ca3Mg3Zn8", "space_group": "Immm", "property": "optical response and colour of a metal", "method": {"name": "r²SCAN", "program": "dft", "known_error": "In our tests on 21 metals, its reflectance near 633 nm missed the measured one by 4 percentage points in the median, but by 19 to 28 in copper, TiN and AuAl₂, and in an earlier test by 38 in VN."}, "notes": ["The spectrum is that of independent particles, without local fields or spin–orbit coupling. The free electrons' damping isn't calculated, but taken as 0.1 eV. The transitions between bands are smeared by 0.1 eV, and their lifetimes, which would smooth peaks and dips, are left out.", "A reflectance is a flat surface's at normal incidence, and the colour is that of its mirror reflection in daylight. They and ε are means over polarisations. The film is free-standing and has that mean ε, and the sunlight is AM1.5G. The sphere is far smaller than the wavelength, and a value for a range is a mean over photon energy.", "The lowest plasmon is taken as the first energy at which ε₁ rises through zero with an ε₂ under 2, or under 5 if that zero is sharp. The strongest peak of energy loss can lie far higher. Over 8 eV ε₁ often grazes zero, so the plasmon can be many eV wide, and another zero could have counted. Its energy hasn't been tested against measurement."], "values": {"unscreened_plasma_energy_of_free_electrons_eV": 4.6, "least_unscreened_plasma_energy_over_polarisations_eV": 4.02, "polarisation_of_plasmon_and_onset": "along a", "lowest_plasmon_eV": 11.25, "interband_onset_eV": null, "reflectance_percent": {"450 nm": 67, "550 nm": 73, "633 nm": 77, "650 nm": 77}, "permittivity_at_633_nm": {"ε1": -19, "ε2": 16}, "interband_ε2": {"0.5 eV": 92, "0.75 eV": 59, "1 eV": 44, "1.25 eV": 42, "1.5 eV": 33, "2 eV": 14, "3 eV": 7.6, "5 eV": 3.6}, "plasmonic_quality_−ε1/ε2_at_633_nm": 1.2, "colour_CIELAB": {"L*": 88, "a*": 2, "b*": 5, "C*": 5}, "sunlight_absorbed_by_an_opaque_piece_percent": 26, "daylight_through_a_10_nm_film_percent": 28, "width_of_hyperbolic_range_eV": 0.0, "absorption_of_a_small_sphere_in_water_um2_per_um3": {"400 to 700 nm": 17, "700 to 1350 nm": 3.0}, "mean_interband_ε2_from_800_to_2500_nm": 51}, "structure": {"cell": {"a": 4.501, "b": 9.101, "c": 13.721}, "sites": [["Ca", "2a", 0, 0, 0], ["Ca", "4i", 0, 0, 0.2956], ["Mg", "2d", 0.5, 0, 0.5], ["Mg", "4h", 0, 0.2096, 0.5], ["Zn", "8l", 0, 0.2727, 0.1441], ["Zn", "8l", 0, 0.3596, 0.3294]], "relaxed_in": "r²SCAN", "starting_structure": "a calculated one from the Alexandria database"}, "ground_state": {"method": "r²SCAN", "program": "dft", "energy_above_hull_meV_per_atom": 14, "magnetic_order": "none"}, "notes_on_the_results": {"notes": ["The free electrons' plasma energy is 4.60 eV (5.2 along a, 4.5 along b and 4.0 along c). The plasmon is given for light polarised along a, where the crystal conducts best. With the transitions between bands, the lowest plasmon lies at 11.25 eV, where that polarisation's ε₁ rises through zero and ε₂, with the free electrons' part, is 0.44.", "For light polarised along a, the ε₂ of the transitions between bands is already over 1 at 0.3 eV, the lowest energy that is looked at, so no onset is given. A clear window, in which it stays under 1 just above the plasmon, is looked for only where the plasmon lies under 5 eV.", "The absorption of a small sphere of it in water has no strong, clear peak between 0.5 and 5 eV, but rises to 150 μm² per μm³ by 5 eV. The sphere's plasmon needs ε₁ near −3.5 and a small ε₂.", "From 1.08 eV to 1.31 eV, ε₁ is negative for one polarisation and positive for another. But to count as hyperbolic it has to be larger in size than ε₂ in both, and no such range is 0.05 eV wide. Within that stretch it comes nearest at 1.20 eV, where ε is −29 + 31i along a, −30 + 50i along b and 6.9 + 46i along c."]}, "run_times": {"this_property": ["r²SCAN single point with independent-particle optics (14 atoms, 288 k-points, 144-point k-mesh for the optics, 177 bands, k·p interpolation between the k-points): 58 s on 16 vCPUs (AMD EPYC)."]}}